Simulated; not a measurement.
{"formula": "C8H16Ag2N8Pt", "space_group": "P-1", "property": "spin–orbit splittings at the band edges", "method": {"name": "r²SCAN with spin–orbit coupling", "program": "dft", "known_error": "In our tests on 11 semiconductors with no atom heavier than tellurium, r²SCAN's split-off energies were typically 5% under the measured ones (in Carrier and Wei, arXiv:cond-mat/0403409), while its gaps are usually too narrow, and its spin splittings have had only one test against measurement (Sakano et al., arXiv:1205.3005)."}, "notes": ["The bands, and so the gap, were made self-consistent with spin–orbit coupling, with no atom moved.", "The crystal has an inversion, which with time reversal keeps every level twofold, so no band's spins are split.", "Coordinates of k are in the reciprocal axes of the conventional cell.", "The remaining notes are on the crystal's structure and ground state.", "In a crystal of molecules, the gap in r²SCAN+rVV10 was typically 35 to 45% narrower than by G₀W₀ in our tests.", "With spin–orbit coupling a gap in r²SCAN+rVV10 is usually too narrow, so it needn't be nearer the real one than the gap without."], "values": {"r²SCAN_gap_without_the_coupling_eV": 2.66, "r²SCAN_gap_with_the_coupling_eV": 2.55, "valence_top_at": "near k = (0, 0.5, −0.33)", "conduction_bottom_at": "zone-boundary point k = (0, 0, 0.5)", "valence_spin_splitting_meV": 0, "valence_spin_splitting_coefficient_α_eV_Å": 0, "conduction_spin_splitting_meV": 0, "conduction_spin_splitting_coefficient_α_eV_Å": 0}, "structure": {"cell": {"a": 6.264, "b": 6.914, "c": 8.803, "alpha": 88.63, "beta": 78.92, "gamma": 73.83}, "sites": [["Ag", "1a", 0, 0, 0], ["Ag", "1g", 0, 0.5, 0.5], ["Pt", "1d", 0.5, 0, 0], ["C", "2i", 0.093, 0.7192, 0.0879], ["C", "2i", 0.1599, 0.6632, 0.6053], ["C", "2i", 0.345, 0.9906, 0.3304], ["C", "2i", 0.4549, 0.1937, 0.7051], ["N", "2i", 0.1609, 0.561, 0.1375], ["N", "2i", 0.2503, 0.7506, 0.6709], ["N", "2i", 0.3864, 0.1414, 0.2142], ["N", "2i", 0.4274, 0.2543, 0.8705], ["H", "2i", 0.1883, 0.9564, 0.3203], ["H", "2i", 0.2471, 0.2619, 0.2166], ["H", "2i", 0.2687, 0.3468, 0.9095], ["H", "2i", 0.2996, 0.1583, 0.6924], ["H", "2i", 0.3242, 0.0503, 0.4476], ["H", "2i", 0.4616, 0.6648, 0.1204], ["H", "2i", 0.4775, 0.3169, 0.6301], ["H", "2i", 0.5118, 0.1969, 0.2411]], "relaxed_in": "r²SCAN+rVV10", "starting_structure": "a measured one from the Crystallography Open Database"}, "ground_state": {"method": "r²SCAN+rVV10", "program": "dft", "energy_above_hull_meV_per_atom": 204, "magnetic_order": "none"}, "notes_on_the_results": {"notes": ["Without the coupling, neither edge is a threefold level that lies clear of the other bands, so no split-off energy is given."]}, "run_times": {"this_property": ["r²SCAN single point, 2 runs (35 atoms): 10 s (32 k-points) and 23 s (120 k-points) on 16 vCPUs (Intel Xeon).", "r²SCAN single point with band energies, 2 runs (35 atoms, 32 k-points): 7 s (bands at 36 k-points) and 20 s (bands at 131 k-points) on 16 vCPUs.", "r²SCAN+SOC single point with band energies (35 atoms, 32 k-points, with a search for the band edges over many further k-points): 40 s on 16 vCPUs (Intel Xeon).", "Together these used 27 vCPU-minutes."]}}